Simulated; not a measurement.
{"formula": "Ca2Pt2In3", "space_group": "C2/m", "property": "electric field gradients and quadrupole couplings", "method": {"name": "r²SCAN", "program": "dft", "known_error": "These runs use's own PAW data, which differ from the ground state's."}, "notes": ["The gradients are for atoms at rest. Vzz is the tensor's principal value of largest size. A coupling is the size of eQVzz/h, for the isotope's tabulated quadrupole moment Q (Stone, IAEA, INDC(NDS)-0833, 2021). A site's number counts its element's sites in the structure's order.", "Spin–orbit coupling is left out, which can move the gradients at and beside Pt and In. In our tests it moved some heavy elements' by next to nothing, and Bi's in Bi₂Se₃ by over half.", "At Ca, In1 and In2, a coarser mesh of k-points may change the gradient by up to a quarter, or by 0.04 × 10²¹ V/m² where it is small.", "We haven't compared a gradient at Pt with measurement, so the known error doesn't cover it."], "caution": "Some of these results are doubtful; see the notes after them.", "structure": {"cell": {"a": 10.508, "b": 4.419, "c": 7.499, "beta": 113.97}, "sites": [["Ca", "4i", 0.3519, 0, 0.2128], ["Pt", "4i", 0.3639, 0, 0.7956], ["In", "2a", 0, 0, 0], ["In", "4i", 0.1318, 0, 0.4487]], "relaxed_in": "r²SCAN", "starting_structure": "a calculated one from the Open Quantum Materials Database"}, "values": {"sites": {"Ca": {"Vzz_1e21_V_per_m2": -2.78, "asymmetry": 0.42, "isotope": "43Ca", "quadrupole_coupling_size_MHz": 2.75, "highest_NQR_line_MHz": 0.578}, "Pt": {"Vzz_1e21_V_per_m2": 15.6, "asymmetry": 0.15, "Vzz_axis": "at 83° to its shortest bond (to In)"}, "In1": {"Vzz_1e21_V_per_m2": 21.0, "asymmetry": 0.84, "isotope": "115In", "quadrupole_coupling_size_MHz": 391, "highest_NQR_line_MHz": 61.3}, "In2": {"Vzz_1e21_V_per_m2": -8.1, "asymmetry": 0.72, "isotope": "115In", "quadrupole_coupling_size_MHz": 151, "highest_NQR_line_MHz": 24.1}}}, "ground_state": {"method": "r²SCAN", "program": "dft", "energy_above_hull_meV_per_atom": 53, "magnetic_order": "none"}, "notes_on_the_results": {"notes": ["By Löwdin's projections in the DFT code, Pt's d orbitals hold 9.11 electrons, and dxy + dx²−y² − (dxz + dyz)/2 − dz² is −0.10, with z along the axis of Vzz. These counts move charge from anions to cations, so they compare only between sites with like neighbours, and to about 0.03 electron. A positive imbalance makes Vzz more positive, but uneven p orbitals, which aren't counted, often outweigh it.", "The gradient at Pt is what is left of large parts that cancel.", "Where the asymmetry is near 1, Vzz's sign and axis say little."]}, "run_times": {"this_property": ["r²SCAN single point with electric field gradients (7 atoms, 2,673 k-points): 92 s on 16 vCPUs (Intel Xeon).", "r²SCAN single point with electric field gradients on a coarser k-mesh as a check (7 atoms, 1,323 k-points): 65 s on 4 vCPUs (Intel Xeon).", "r²SCAN single point (7 atoms, 525 k-points): 35 s on 4 vCPUs (AMD EPYC).", "Together these used 31 vCPU-minutes."]}}